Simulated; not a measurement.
{"formula": "Gd5Y3O12", "space_group": "I2_12_12_1", "property": "magnetic ground state among collinear orders", "method": {"name": "r²SCAN", "program": "dft", "known_error": "On compounds whose moments are Gd's in our tests, it told rightly whether a magnet has a net moment or is an antiferromagnet in 74 of 88, and gave a net moment to 14 of the 68 antiferromagnets. Its competing phases and elements may have used one too. Put on one zero, their energies agreed within 0.13 meV per atom in nine of ten, but about one magnetic run in fifty ended in another state."}, "notes": ["The moments are spins alone, and a site's is that within a sphere whose radius is about 0.4 of its atom's shortest bond.", "A label such as Gd1 counts that element's sites, in the structure's order.", "The gap in r²SCAN is typically 20 to 30% too narrow, by our tests."], "caution": "Some of these results are doubtful; see the notes after them.", "values": {"magnetic_order": "ferrimagnetic", "kind_of_order_is_decided_in_this_method": false, "net_moment_μB_per_formula_unit": 7.0, "magnetisation_T": 0.26, "site_moments_μB": {"Gd1": 6.85, "Gd2": 6.85, "Gd3": -6.85, "Gd4": -6.85, "Gd5": 6.85}, "list_of_orders": [{"order": "the ground state's order (spins opposed in all of the Gd3–Gd5 pairs at 3.57 Å, all of the Gd1–Gd3 pairs at 3.57 Å, all of the Gd2–Gd4 pairs at 3.58 Å, all of the Gd1–Gd4 pairs at 3.58 Å and all of the Gd4–Gd5 pairs at 5.35 Å)", "energy_meV_per_magnetic_atom": -3.6}, {"order": "spins opposed in half of the Gd3–Gd5 pairs at 3.57 Å, all of the Gd1–Gd3 pairs at 3.57 Å, all of the Gd2–Gd4 pairs at 3.58 Å, all of the Gd1–Gd4 pairs at 3.58 Å and half of the Gd4–Gd5 pairs at 5.35 Å", "energy_meV_per_magnetic_atom": -3.4}, {"order": "spins opposed in all of the Gd3–Gd5 pairs at 3.57 Å, all of the Gd1–Gd3 pairs at 3.57 Å, half of the Gd2–Gd4 pairs at 3.58 Å, all of the Gd1–Gd4 pairs at 3.58 Å and all of the Gd4–Gd5 pairs at 5.35 Å", "energy_meV_per_magnetic_atom": -3.4}, {"order": "parallel spins", "energy_meV_per_magnetic_atom": 0}]}, "structure": {"cell": {"a": 10.723, "b": 10.728, "c": 10.736}, "sites": [["Gd", "4a", 0.0322, 0, 0.25], ["Gd", "4b", 0.25, 0.4686, 0], ["Gd", "4b", 0.25, 0.9676, 0], ["Gd", "4c", 0, 0.25, 0.0316], ["Gd", "4c", 0, 0.25, 0.5331], ["Y", "4a", 0.5329, 0, 0.25], ["Y", "8d", 0.2488, 0.2498, 0.7507], ["O", "8d", 0.1088, 0.3497, 0.8779], ["O", "8d", 0.1113, 0.1528, 0.3788], ["O", "8d", 0.1195, 0.1092, 0.6536], ["O", "8d", 0.1216, 0.3893, 0.1522], ["O", "8d", 0.1518, 0.3792, 0.6122], ["O", "8d", 0.1525, 0.1214, 0.1103]], "relaxed_in": "r²SCAN", "starting_structure": "a calculated one from the Materials Project"}, "ground_state": {"method": "r²SCAN", "program": "dft", "energy_above_hull_meV_per_atom": 0}, "notes_on_the_results": {"notes": ["By their coarse meshes of k-points, the list's energies can be several meV off.", "The magnetic order is undecided, since the lowest states are too close to rank with confidence. One of them has opposed spins and no net moment, and the values are for another. Spins are opposed in all of the Gd3–Gd5 pairs at 3.57 Å and in all of the Gd1–Gd3 pairs at 3.57 Å.", "This is the lowest state found from 87 collinear starts. The list's distances and energies, per Gd, are from rougher runs with fewer k-points, on the structure relaxed from parallel spins. With the full k-points, and relaxed only where that promised a gain, this state lies 3.6 meV per Gd below parallel spins. Relaxing this order promised next to no gain, so its structure is the one to which the parallel start relaxed. The list leaves out further states, from −3.4 up."]}}